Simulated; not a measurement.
{"formula": "TaAs", "space_group": "I4_1md", "property": "vacancy", "of": {"defect": "Ta vacancy", "charge": 0}, "method": {"name": "r²SCAN supercell, relaxed in a fixed cell", "program": "our DFT code", "known_error": "In 25 pure metals the vacancy's energy was 0.3 eV from the measured one on average and up to 1.1 eV off; no alloy or metallic compound was checked, and of magnetic compounds only two oxides, whose O vacancies were 0.3 and 0.9 eV too high."}, "notes": ["It is in a supercell of 48 atoms that repeats every 9.7 Å.", "In the compound the chemical potential of Ta is at most its element's, and wherever it is lower, the vacancy costs less by as much.", "The values leave out spin–orbit coupling."], "caution": "Some of these results are doubtful; see the notes after them.", "structure": {"cell": {"a": 3.442, "c": 11.713}, "sites": [["Ta", "4a", 0, 0, 0], ["As", "4a", 0, 0, 0.4174]], "relaxed_in": "r²SCAN", "starting_structure": "a calculated one from the Materials Project"}, "values": {"formation_energy_with_its_atom_put_in_its_element_eV": 3.12, "the_same_with_no_atom_moved_eV": 3.41, "element_as": "bcc Ta (space group Im-3m)", "change_of_net_moment_muB": 0.0}, "ground_state": {"method": "r²SCAN", "program": "our DFT code", "energy_above_hull_meV_per_atom": 0, "magnetic_order": "none"}, "notes_on_the_results": {"notes": ["Relaxing moves the nearest atoms: 6 As by 0.06 Å inwards on average.", "The defect shifts the Fermi level of so small a cell, so the energy can lie 0.5 eV above a lone defect's.", "A learned potential (PET-OMat) gave DFT its first guess, and found no other low minimum by pushing the atoms around this vacancy.", "The remaining notes are on the crystal's structure and ground state.", "Only estimates put some other structures of this formula higher, so one may still be lower. They rest partly on a stored DFT result in VASP's r²SCAN, shifted by a fit to the scale of our DFT code's r²SCAN, and partly on a structure that a learned potential relaxed, and DFT didn't.", "The ground state's bands, in r²SCAN, touch or overlap only slightly, and that functional can close a real gap."]}, "run_times": {"this_property": ["The learned potential PET-OMat, relaxations of a supercell with a vacancy (47 atoms, 1 defect position): 22 s on 16 vCPUs (Intel Xeon).", "Our DFT code, r²SCAN relaxation in a fixed cell, 2 runs (3×3×3 k-mesh, 3 steps): 2.1 min (47 atoms) and 8.7 min (48 atoms) on 16 vCPUs.", "Our DFT code, r²SCAN single point, 5 runs: from 15 s (4 atoms, 2,304 k-points) to 3.3 min (47 atoms, 192 k-points) on 16 vCPUs (AMD EPYC), summing to 8.6 min.", "Our DFT code, r²SCAN single point (4 atoms, 324 k-points): 8 s on 4 vCPUs (Intel Xeon).", "Together these used 5.3 vCPU-hours.", "Its runs, timed or not, include those on the perfect crystal, but not any shared ones behind its element's energy."]}}